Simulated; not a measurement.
{"material": "Lu₃Si₅ on c-BN(110)", "family": "contacts to nitride semiconductors", "design": {"semiconductor": "c-BN", "face": "(110)", "contact": "Lu3Si5"}, "name": "Lu₃Si₅ on c-BN(110)", "semiconductor": "c-BN", "semiconductor_face": "(110)", "contact": "Lu3Si5", "contact_structure": "AlB₂ type with ordered vacancies", "contact_space_group": "P-62m", "spin": "none, so any magnetic order is left out", "terminating_element": null, "segregated_element": null, "method": "Periodic cells of alternating semiconductor and contact, each with two interfaces and its own orientation of the contact, which takes the strain. The learned potential PET-MAD chose each cell's endings and arrangement. Our DFT code then relaxed all but the semiconductor's middle in r²SCAN (PAW, 480 eV). A barrier joins r²SCAN's Fermi level to the bulk's HSE06 band edges through the electrostatic potential in that middle, with spin–orbit coupling in the valence edge. It and the interface energy are means of the cell's two interfaces. The interface energy is against the bulk semiconductor and the strained contact, whose strain energy is the learned potential's, at the chemical potentials given, which are in the middle of any range that is left free, and against the pure element for any added atoms. That with no reservoir has each cell at the potentials that favour it least, of those that the two crystals allow. A relaxation has settled once its forces are under 0.12 eV/Å and the next step promises under 0.03 eV, or once they are under 0.35 eV/Å and two steps have gained under 0.03 eV.", "check_against_measurements": {"summary": "This method failed its comparison with measurements on such contacts. Against published electron barriers of 13 contacts on GaN and AlN, it was 1.16 eV off (root mean square), though studies of n-type and p-type layers differ by more than that among themselves. Within one study, the difference between two contacts was 1.00 eV off, which is worse than the 0.42 eV of predicting none. AlGaN₂, BN, most compounds and interface energies are unchecked. That comparison came before the search was made to favour stoichiometric faces, and a rerun of most of its cases was still worse than predicting none. The calculated gaps of GaN and AlN are 3.15 and 5.61 eV, against a measured 3.43 (Liu et al., MRS Proceedings) and 6.02 (Physical Review B 82, 075208, 2010). So these values are this method's, and aren't known to be a real contact's.", "properties": {}}, "known_limit": "Where our DFT code holds a lanthanide's 4f shell in the core, it uses pslibrary's PAW files with an added f projector. That projector was set by agreement with VASP, so a repeat in VASP isn't wholly independent.", "notes": ["the 4f electrons of Lu are held in the core, as for a trivalent atom", "every interface is clean and at 0 K; the search lets the outer 3 to 4 Å of each crystal mix, which for a reactive metal can take up most or all of the contact, as that may be only 11 Å thick", "the search is short and can miss the lowest arrangement, and the barriers have no image lowering or band bending", "the k-mesh is shifted to leave out the zone's centre, so states at a band's very edge aren't sampled; a negative barrier means that the Fermi level lies in the band, and its size is rough", "VASP supplied the band edges' small steps from the k-mesh to the true extrema, and the spin–orbit shift", "in choosing the cells, any more or less N than a stoichiometric face has was priced at whichever end of the semiconductor's range of chemical potentials favours it least"], "electron_barrier_eV": 2.45, "hole_barrier_eV": 3.33, "hse06_band_gap_eV": 5.78, "interface_energy_J_per_m2": 2.81, "interface_energy_with_no_reservoir_J_per_m2": 3.44, "values_are": "means over the cells", "cells_without_a_result": 0, "barrier_standard_error_eV": 0.19, "barrier_standard_error_is": "from the 0.27 eV by which such a contact's cells usually scatter", "chemical_potentials_against_the_elements_eV": {"B": -1.32, "N": -1.32, "Lu": -0.87, "Si": -0.52}, "cells": [{"contact_face": "(11-21)", "contact_strains_percent": [2.6, -6.7], "area_angstrom2": 55.4, "formula": "B83Lu19N84Si25", "electron_barrier_eV": 2.5, "hole_barrier_eV": 3.28, "interface_energy_J_per_m2": 2.75, "rough_electron_barriers_at_the_semiconductors_upper_and_lower_faces_from_the_field_in_its_middle_eV": [2.62, 2.38], "k_mesh": [4, 4, 1], "largest_force_eV_per_angstrom": 0.224, "relaxation_settled": true, "thickest_mixed_layer_angstrom": 0.0, "contact_atoms": 44, "contact_atoms_over_3.6_angstrom_from_the_semiconductors": 32, "structure_from_the_learned_potential": {"lattice_angstrom": [[0.0, 7.227, 0.0], [-7.665, 0.0, 0.0], [-2.68, -0.989, 33.728]], "species": ["Lu", "Si", "Si", "Lu", "Lu", "Si", "Si", "Si", "Si", "Lu", "Lu", "Lu", "Lu", "N", "N", "N", "N", "N", "B", "N", "B", "B", "B", "B", "B", "N", "N", "N", "N", "B", "B", "B", "N", "N", "B", "B", "B", "N", "N", "N", "B", "N", "N", "B", "N", "B", "B", "B", "B", "N", "N", "N", "N", "B", "N", "B", "B", "B", "B", "N", "B", "N", "N", "N", "N", "N", "N", "B", "B", "B", "B", "B", "B", "N", "N", "N", "N", "N", "N", "B", "B", "B", "B", "B", "B", "N", "N", "N", "N", "N", "N", "B", "B", "B", "B", "B", "B", "N", "N", "N", "N", "N", "N", "B", "B", "B", "B", "B", "B", "N", "N", "N", "N", "N", "N", "B", "B", "B", "B", "B", "B", "N", "N", "N", "N", "N", "N", "B", "B", "B", "B", "B", "B", "B", "N", "N", "B", "B", "B", "N", "N", "N", "B", "N", "B", "B", "B", "N", "B", "N", "B", "N", "N", "B", "N", "N", "B", "N", "B", "N", "B", "B", "N", "B", "N", "B", "N", "N", "B", "B", "B", "B", "B", "N", "N", "B", "N", "N", "N", "N", "Lu", "Si", "Lu", "Lu", "Si", "Si", "Si", "Si", "Lu", "Si", "Lu", "Lu", "Si", "Si", "Si", "Si", "Si", "Lu", "Lu", "Lu", "Si", "Si", "Si", "Si", "Si", "Lu", "Lu", "Lu", "Si", "Si", "Si"], "cartesian_positions_angstrom": [[-7.2, 5.205, -13.415], [-2.402, 4.313, -13.281], [-0.45, 2.576, -13.296], [-4.898, 2.791, -13.217], [-2.141, 0.236, -13.082], [-6.865, 0.674, -12.692], [-4.35, 5.554, -12.45], [-2.844, 2.528, -11.407], [-7.555, 6.46, -10.984], [-4.819, 0.637, -10.637], [-2.202, 5.008, -10.474], [-5.797, 4.371, -10.366], [-0.408, 1.817, -10.256], [-3.843, 4.428, -8.352], [-3.863, 0.804, -8.343], [-6.39, 0.821, -8.34], [-1.32, 4.461, -8.33], [-1.277, 0.828, -8.322], [-7.651, 3.66, -8.35], [-6.356, 4.467, -8.237], [-7.664, 0.087, -8.142], [-5.127, 0.113, -8.058], [-2.568, 0.141, -8.111], [-2.564, 3.735, -8.08], [-5.1, 3.74, -8.014], [-0.012, 6.268, -7.074], [-2.564, 6.287, -7.064], [-2.564, 2.651, -7.066], [-7.666, 2.676, -7.072], [-1.288, 5.389, -7.048], [-3.84, 1.789, -7.015], [-6.405, 1.79, -7.03], [-5.115, 6.279, -7.026], [-5.11, 2.65, -7.035], [-1.266, 1.793, -7.022], [-3.837, 5.418, -7.016], [-6.395, 5.399, -7.005], [-1.282, 4.5, -5.762], [-3.829, 4.502, -5.754], [-6.402, 0.886, -5.751], [-7.668, 3.594, -5.751], [-1.284, 0.888, -5.752], [-3.834, 0.885, -5.747], [-7.676, -0.009, -5.729], [-6.393, 4.496, -5.739], [-5.118, -0.002, -5.706], [-2.553, 3.602, -5.718], [-2.558, -0.005, -5.721], [-5.114, 3.609, -5.704], [-7.666, 6.306, -4.488], [-2.555, 6.309, -4.48], [-2.557, 2.695, -4.475], [-7.667, 2.699, -4.482], [-1.273, 1.801, -4.461], [-5.111, 6.308, -4.473], [-1.276, 5.409, -4.465], [-3.832, 1.801, -4.456], [-6.394, 1.8, -4.458], [-3.831, 5.415, -4.457], [-5.11, 2.697, -4.474], [-6.39, 5.407, -4.459], [-1.278, 4.517, -3.194], [-1.278, 0.903, -3.194], [-6.387, 4.517, -3.194], [-6.387, 0.903, -3.194], [-3.832, 4.517, -3.194], [-3.832, 0.903, -3.194], [0.0, 0.0, -3.194], [0.0, 3.613, -3.194], [-5.11, 0.0, -3.194], [-5.11, 3.613, -3.194], [-2.555, 0.0, -3.194], [-2.555, 3.613, -3.194], [0.0, 6.323, -1.916], [0.0, 2.71, -1.916], [-5.11, 6.323, -1.916], [-5.11, 2.71, -1.916], [-2.555, 6.323, -1.916], [-2.555, 2.71, -1.916], [-6.387, 1.807, -1.916], [-6.387, 5.42, -1.916], [-3.832, 1.807, -1.916], [-3.832, 5.42, -1.916], [-1.278, 1.807, -1.916], [-1.278, 5.42, -1.916], [-6.387, 0.903, -0.639], [-6.387, 4.517, -0.639], [-3.832, 0.903, -0.639], [-3.832, 4.517, -0.639], [-1.278, 0.903, -0.639], [-1.278, 4.517, -0.639], [-5.11, 3.613, -0.639], [-5.11, 7.227, -0.639], [-2.555, 3.613, -0.639], [-2.555, 7.227, -0.639], [0.0, 3.613, -0.639], [0.0, 7.227, -0.639], [-5.11, 2.71, 0.639], [-5.11, 6.323, 0.639], [-2.555, 2.71, 0.639], [-2.555, 6.323, 0.639], [-7.665, 2.71, 0.639], [-7.665, 6.323, 0.639], [-3.832, 5.42, 0.639], [-3.832, 1.807, 0.639], [-1.278, 5.42, 0.639], [-1.278, 1.807, 0.639], [-6.387, 5.42, 0.639], [-6.387, 1.807, 0.639], [-3.832, 4.517, 1.916], [-3.832, 0.903, 1.916], [-1.278, 4.517, 1.916], [-1.278, 0.903, 1.916], [-6.387, 4.517, 1.916], [-6.387, 0.903, 1.916], [-2.555, 0.0, 1.916], [-2.555, 3.613, 1.916], [0.0, 0.0, 1.916], [0.0, 3.613, 1.916], [-5.11, 0.0, 1.916], [-5.11, 3.613, 1.916], [-2.555, 6.323, 3.194], [-2.555, 2.71, 3.194], [0.0, 6.323, 3.194], [0.0, 2.71, 3.194], [-5.11, 6.323, 3.194], [-5.11, 2.71, 3.194], [-1.278, 1.807, 3.194], [-1.278, 5.42, 3.194], [-6.387, 1.807, 3.194], [-6.387, 5.42, 3.194], [-3.832, 1.807, 3.194], [-3.832, 5.42, 3.194], [-2.547, 0.0, 4.451], [-3.825, 0.89, 4.46], [-1.27, 4.509, 4.472], [-5.112, 3.612, 4.465], [-2.555, 3.614, 4.466], [-7.65, 3.607, 4.457], [-6.386, 4.516, 4.468], [-3.831, 4.517, 4.476], [-1.274, 0.894, 4.475], [-5.113, -0.004, 4.477], [-6.389, 0.89, 4.486], [-7.658, -0.005, 4.478], [-1.265, 5.433, 5.707], [-3.831, 1.796, 5.71], [-2.545, 6.335, 5.733], [-3.831, 5.439, 5.712], [-7.664, 2.688, 5.735], [-1.268, 1.814, 5.712], [-5.099, 2.681, 5.734], [-2.552, 2.701, 5.743], [-6.382, 1.79, 5.746], [-5.113, 6.316, 5.773], [0.007, 6.324, 5.779], [-6.383, 5.4, 5.774], [-6.376, 4.449, 6.974], [-7.635, 3.614, 6.98], [-3.84, 0.889, 6.998], [-2.55, 0.033, 6.992], [-5.119, 3.602, 6.993], [-1.271, 4.494, 7.013], [-2.559, 3.617, 7.015], [-3.826, 4.502, 7.021], [-5.121, 7.222, 7.05], [-1.27, 0.922, 7.064], [-6.393, 0.882, 7.12], [-7.656, 7.21, 7.112], [-1.275, 5.582, 8.02], [-1.27, 2.048, 8.102], [-3.775, 5.558, 8.065], [-3.84, 1.845, 8.159], [-2.525, 6.261, 8.255], [-5.104, 2.715, 8.302], [-6.395, 1.908, 8.295], [-2.576, 2.669, 8.32], [0.008, 2.748, 8.322], [-4.949, 6.354, 8.363], [-0.146, 6.323, 8.438], [-6.391, 4.837, 9.197], [-4.459, 0.093, 9.797], [-1.528, 7.178, 10.25], [-3.866, 2.696, 10.413], [-6.37, 1.179, 10.524], [-3.69, 5.315, 10.943], [-7.057, 6.675, 12.002], [-2.03, 2.079, 12.336], [-1.571, 4.747, 12.823], [-4.26, 3.872, 12.883], [-4.124, 7.138, 12.962], [-6.817, 2.314, 13.011], [-1.206, 0.228, 13.342], [-6.289, 4.998, 13.393], [-4.603, 1.985, 14.705], [-0.121, 4.355, 15.22], [-2.04, 6.181, 15.239], [-6.899, 6.975, 15.398], [-1.809, 2.014, 15.476], [-4.496, 4.602, 15.589], [-6.568, 2.48, 15.926], [-4.016, 0.083, 15.927], [-2.221, 4.203, 17.169], [-5.46, 6.566, 17.807], [-7.377, 1.137, 17.781], [-4.583, 1.978, 17.957], [-7.127, 4.216, 18.091], [-2.169, 6.79, 18.084], [-4.225, 4.696, 18.467], [-1.716, 2.266, 18.415], [-7.566, 6.362, 19.807]]}, "structure_relaxed_in_r2scan": {"lattice_angstrom": [[0.0, 7.227, 0.0], [-7.665, 0.0, 0.0], [-2.561, -0.959, 33.658]], "species": ["Lu", "Si", "Si", "Lu", "Lu", "Si", "Si", "Si", "Si", "Lu", "Lu", "Lu", "Lu", "N", "N", "N", "N", "N", "B", "N", "B", "B", "B", "B", "B", "N", "N", "N", "N", "B", "B", "B", "N", "N", "B", "B", "B", "N", "N", "N", "B", "N", "N", "B", "N", "B", "B", "B", "B", "N", "N", "N", "N", "B", "N", "B", "B", "B", "B", "N", "B", "N", "N", "N", "N", "N", "N", "B", "B", "B", "B", "B", "B", "N", "N", "N", "N", "N", "N", "B", "B", "B", "B", "B", "B", "N", "N", "N", "N", "N", "N", "B", "B", "B", "B", "B", "B", "N", "N", "N", "N", "N", "N", "B", "B", "B", "B", "B", "B", "N", "N", "N", "N", "N", "N", "B", "B", "B", "B", "B", "B", "N", "N", "N", "N", "N", "N", "B", "B", "B", "B", "B", "B", "B", "N", "N", "B", "B", "B", "N", "N", "N", "B", "N", "B", "B", "B", "N", "B", "N", "B", "N", "N", "B", "N", "N", "B", "N", "B", "N", "B", "B", "N", "B", "N", "B", "N", "N", "B", "B", "B", "B", "B", "N", "N", "B", "N", "N", "N", "N", "Lu", "Si", "Lu", "Lu", "Si", "Si", "Si", "Si", "Lu", "Si", "Lu", "Lu", "Si", "Si", "Si", "Si", "Si", "Lu", "Lu", "Lu", "Si", "Si", "Si", "Si", "Si", "Lu", "Lu", "Lu", "Si", "Si", "Si"], "cartesian_positions_angstrom": [[-7.093, 5.387, -13.36], [-2.317, 4.452, -13.21], [-0.329, 2.734, -13.239], [-4.857, 2.95, -13.124], [-2.027, 0.374, -13.018], [-6.753, 0.866, -12.548], [-4.252, 5.701, -12.429], [-2.718, 2.701, -11.394], [-7.521, 6.602, -10.905], [-4.621, 0.746, -10.511], [-2.186, 5.174, -10.347], [-5.719, 4.652, -10.266], [-0.401, 1.92, -10.15], [-3.834, 4.444, -8.331], [-3.86, 0.885, -8.312], [-6.398, 0.897, -8.304], [-1.314, 4.487, -8.314], [-1.271, 0.891, -8.292], [-7.626, 3.699, -8.362], [-6.336, 4.493, -8.209], [-7.656, 0.127, -8.19], [-5.143, 0.03, -8.242], [-2.571, 0.168, -8.217], [-2.552, 3.746, -8.084], [-5.088, 3.774, -7.975], [-0.0, 6.306, -7.069], [-2.564, 6.327, -7.07], [-2.555, 2.69, -7.038], [-7.661, 2.713, -7.05], [-1.286, 5.427, -7.068], [-3.838, 1.792, -7.058], [-6.405, 1.81, -7.058], [-5.111, 6.318, -7.018], [-5.104, 2.682, -7.01], [-1.256, 1.822, -7.041], [-3.839, 5.456, -7.038], [-6.378, 5.432, -7.014], [-1.278, 4.521, -5.758], [-3.834, 4.516, -5.748], [-6.39, 0.895, -5.75], [-7.666, 3.609, -5.76], [-1.276, 0.902, -5.75], [-3.83, 0.898, -5.752], [-7.667, 0.002, -5.744], [-6.391, 4.518, -5.728], [-5.109, -0.002, -5.74], [-2.551, 3.621, -5.728], [-2.555, 0.006, -5.748], [-5.117, 3.616, -5.703], [-7.665, 6.32, -4.474], [-2.554, 6.321, -4.475], [-2.558, 2.709, -4.472], [-7.669, 2.704, -4.471], [-1.278, 1.803, -4.472], [-5.11, 6.32, -4.463], [-1.276, 5.417, -4.477], [-3.831, 1.798, -4.475], [-6.394, 1.8, -4.476], [-3.831, 5.423, -4.47], [-5.108, 2.703, -4.462], [-6.39, 5.416, -4.465], [-1.278, 4.517, -3.194], [-1.278, 0.903, -3.194], [-6.387, 4.517, -3.194], [-6.387, 0.903, -3.194], [-3.832, 4.517, -3.194], [-3.832, 0.903, -3.194], [0.0, 0.0, -3.194], [0.0, 3.613, -3.194], [-5.11, 0.0, -3.194], [-5.11, 3.613, -3.194], [-2.555, 0.0, -3.194], [-2.555, 3.613, -3.194], [0.0, 6.323, -1.916], [0.0, 2.71, -1.916], [-5.11, 6.323, -1.916], [-5.11, 2.71, -1.916], [-2.555, 6.323, -1.916], [-2.555, 2.71, -1.916], [-6.387, 1.807, -1.916], [-6.387, 5.42, -1.916], [-3.832, 1.807, -1.916], [-3.832, 5.42, -1.916], [-1.278, 1.807, -1.916], [-1.278, 5.42, -1.916], [-6.387, 0.903, -0.639], [-6.387, 4.517, -0.639], [-3.832, 0.903, -0.639], [-3.832, 4.517, -0.639], [-1.278, 0.903, -0.639], [-1.278, 4.517, -0.639], [-5.11, 3.613, -0.639], [-5.11, 7.227, -0.639], [-2.555, 3.613, -0.639], [-2.555, 7.227, -0.639], [0.0, 3.613, -0.639], [0.0, 7.227, -0.639], [-5.11, 2.71, 0.639], [-5.11, 6.323, 0.639], [-2.555, 2.71, 0.639], [-2.555, 6.323, 0.639], [-7.665, 2.71, 0.639], [-7.665, 6.323, 0.639], [-3.832, 5.42, 0.639], [-3.832, 1.807, 0.639], [-1.278, 5.42, 0.639], [-1.278, 1.807, 0.639], [-6.387, 5.42, 0.639], [-6.387, 1.807, 0.639], [-3.832, 4.517, 1.916], [-3.832, 0.903, 1.916], [-1.278, 4.517, 1.916], [-1.278, 0.903, 1.916], [-6.387, 4.517, 1.916], [-6.387, 0.903, 1.916], [-2.555, 0.0, 1.916], [-2.555, 3.613, 1.916], [0.0, 0.0, 1.916], [0.0, 3.613, 1.916], [-5.11, 0.0, 1.916], [-5.11, 3.613, 1.916], [-2.555, 6.323, 3.194], [-2.555, 2.71, 3.194], [0.0, 6.323, 3.194], [0.0, 2.71, 3.194], [-5.11, 6.323, 3.194], [-5.11, 2.71, 3.194], [-1.278, 1.807, 3.194], [-1.278, 5.42, 3.194], [-6.387, 1.807, 3.194], [-6.387, 5.42, 3.194], [-3.832, 1.807, 3.194], [-3.832, 5.42, 3.194], [-2.556, 0.007, 4.458], [-3.833, 0.901, 4.46], [-1.276, 4.522, 4.467], [-5.118, 3.614, 4.47], [-2.558, 3.622, 4.466], [-7.657, 3.616, 4.463], [-6.39, 4.521, 4.466], [-3.835, 4.523, 4.476], [-1.278, 0.905, 4.474], [-5.116, -0.002, 4.478], [-6.389, 0.902, 4.486], [-7.66, -0.001, 4.486], [-1.277, 5.439, 5.719], [-3.832, 1.811, 5.72], [-2.556, 6.34, 5.729], [-3.842, 5.437, 5.742], [-7.67, 2.702, 5.726], [-1.278, 1.828, 5.722], [-5.1, 2.698, 5.734], [-2.558, 2.727, 5.738], [-6.387, 1.805, 5.764], [-5.119, 6.325, 5.767], [-0.004, 6.329, 5.773], [-6.39, 5.41, 5.789], [-6.383, 4.469, 6.984], [-7.635, 3.632, 6.998], [-3.839, 0.896, 6.986], [-2.555, 0.034, 7.013], [-5.131, 3.619, 7.019], [-1.278, 4.506, 7.01], [-2.574, 3.633, 7.04], [-3.836, 4.518, 7.039], [-5.119, 7.218, 7.065], [-1.275, 0.93, 7.056], [-6.394, 0.886, 7.098], [-7.656, 7.217, 7.12], [-1.281, 5.599, 8.02], [-1.277, 2.073, 8.072], [-3.782, 5.532, 8.178], [-3.851, 1.822, 8.179], [-2.521, 6.287, 8.254], [-5.114, 2.726, 8.288], [-6.411, 1.91, 8.293], [-2.578, 2.681, 8.297], [-0.009, 2.756, 8.301], [-4.955, 6.393, 8.37], [-0.139, 6.342, 8.413], [-6.382, 4.882, 9.207], [-4.402, 0.182, 9.763], [-1.408, 7.203, 10.191], [-3.804, 2.811, 10.328], [-6.294, 1.291, 10.527], [-3.522, 5.415, 10.884], [-6.961, 6.76, 11.987], [-1.919, 2.214, 12.183], [-1.413, 4.903, 12.772], [-4.125, 3.983, 12.825], [-4.004, 7.223, 12.95], [-6.748, 2.463, 13.016], [-1.103, 0.398, 13.278], [-6.167, 5.128, 13.388], [-4.486, 2.115, 14.657], [-0.026, 4.502, 15.251], [-1.913, 6.36, 15.167], [-6.725, 7.156, 15.324], [-1.671, 2.13, 15.475], [-4.372, 4.764, 15.563], [-6.402, 2.662, 15.911], [-3.864, 0.247, 15.916], [-2.056, 4.366, 17.139], [-5.286, 6.73, 17.792], [-7.229, 1.306, 17.755], [-4.366, 2.181, 17.905], [-6.943, 4.356, 18.095], [-2.051, 6.976, 18.107], [-4.046, 4.868, 18.468], [-1.52, 2.467, 18.406], [-7.361, 6.552, 19.782]]}}, {"contact_face": "(11-21)", "contact_strains_percent": [2.6, -6.7], "area_angstrom2": 55.4, "formula": "B89Lu18N90Si25", "electron_barrier_eV": 2.41, "hole_barrier_eV": 3.37, "interface_energy_J_per_m2": 2.87, "rough_electron_barriers_at_the_semiconductors_upper_and_lower_faces_from_the_field_in_its_middle_eV": [2.29, 2.53], "k_mesh": [4, 4, 1], "largest_force_eV_per_angstrom": 0.24, "relaxation_settled": true, "thickest_mixed_layer_angstrom": 0.0, "contact_atoms": 43, "contact_atoms_over_3.6_angstrom_from_the_semiconductors": 32, "structure_from_the_learned_potential": {"lattice_angstrom": [[0.0, 7.227, 0.0], [-7.665, 0.0, 0.0], [-0.918, 0.17, 34.53]], "species": ["Si", "Lu", "Lu", "Lu", "Si", "Si", "Si", "Si", "Lu", "Lu", "Si", "Lu", "N", "N", "N", "N", "N", "B", "N", "B", "B", "B", "B", "N", "B", "N", "B", "N", "B", "N", "N", "B", "B", "N", "B", "B", "N", "N", "B", "B", "N", "N", "N", "N", "B", "B", "B", "B", "B", "N", "N", "N", "B", "N", "N", "B", "N", "B", "B", "N", "N", "N", "N", "N", "N", "B", "B", "B", "B", "B", "B", "N", "N", "N", "N", "N", "N", "B", "B", "B", "B", "B", "B", "N", "N", "N", "N", "N", "N", "B", "B", "B", "B", "B", "B", "N", "N", "N", "N", "N", "N", "B", "B", "B", "B", "B", "B", "N", "N", "N", "N", "N", "N", "B", "B", "B", "B", "B", "B", "N", "N", "N", "N", "N", "N", "B", "B", "B", "B", "B", "B", "B", "B", "B", "B", "N", "B", "B", "N", "N", "N", "N", "N", "N", "B", "N", "B", "N", "N", "B", "N", "B", "B", "B", "N", "B", "B", "B", "B", "B", "N", "N", "N", "N", "N", "B", "N", "B", "N", "B", "B", "N", "B", "B", "B", "N", "N", "N", "N", "B", "B", "B", "B", "B", "N", "N", "N", "N", "N", "N", "B", "Lu", "Si", "Lu", "Lu", "Si", "Si", "Si", "Si", "Si", "Lu", "Lu", "Lu", "Si", "Si", "Si", "Si", "Si", "Lu", "Lu", "Lu", "Si", "Si", "Si", "Si", "Si", "Lu", "Lu", "Lu", "Si", "Si", "Si"], "cartesian_positions_angstrom": [[-0.142, 4.57, -13.055], [-4.907, 3.813, -12.684], [-7.5, 1.715, -12.656], [-2.41, 6.34, -12.56], [-6.102, 6.397, -12.283], [-2.123, 3.658, -12.073], [-4.586, 1.086, -11.924], [-0.258, 7.083, -10.696], [-0.066, 4.493, -10.327], [-2.424, 1.644, -10.192], [-6.996, 1.964, -9.854], [-5.137, 6.67, -9.277], [-3.71, 0.925, -8.422], [-6.512, 1.006, -8.392], [-3.843, 4.474, -8.354], [-1.257, 4.444, -8.309], [-6.366, 4.476, -8.304], [-0.035, 0.102, -8.244], [-1.316, 0.861, -8.245], [-7.65, 3.603, -8.145], [-2.556, 3.807, -8.078], [-5.094, 3.779, -8.074], [-2.565, 0.176, -8.012], [-5.097, 2.672, -7.082], [-3.829, 1.769, -7.084], [-7.661, 6.302, -7.066], [-6.386, 1.78, -7.051], [-2.56, 2.706, -7.033], [-1.258, 5.4, -7.029], [-2.555, 6.286, -7.031], [-5.114, 6.248, -6.99], [-1.276, 1.804, -6.983], [-6.377, 5.42, -6.998], [-7.659, 2.678, -6.968], [-3.856, 5.43, -6.967], [-5.106, 7.204, -5.776], [-3.828, 0.888, -5.776], [-6.388, 0.87, -5.78], [-0.002, -0.005, -5.743], [-5.111, 3.611, -5.714], [-6.397, 4.498, -5.736], [-1.273, 4.507, -5.74], [-1.282, 0.894, -5.721], [-3.827, 4.5, -5.727], [-7.663, 3.605, -5.698], [-2.553, 3.617, -5.692], [-2.556, -0.002, -5.694], [-3.83, 1.795, -4.472], [-6.39, 1.79, -4.478], [-5.11, 2.699, -4.482], [-7.667, 6.33, -4.48], [-5.11, 6.334, -4.47], [-6.384, 5.427, -4.452], [-2.555, 2.703, -4.463], [-2.559, 6.322, -4.46], [-3.841, 5.427, -4.442], [0.001, 2.707, -4.458], [-1.275, 5.421, -4.459], [-1.273, 1.808, -4.442], [-1.278, 4.517, -3.194], [-1.278, 0.903, -3.194], [-6.387, 4.517, -3.194], [-6.387, 0.903, -3.194], [-3.832, 4.517, -3.194], [-3.832, 0.903, -3.194], [0.0, 0.0, -3.194], [0.0, 3.613, -3.194], [-5.11, 0.0, -3.194], [-5.11, 3.613, -3.194], [-2.555, 0.0, -3.194], [-2.555, 3.613, -3.194], [0.0, 6.323, -1.916], [0.0, 2.71, -1.916], [-5.11, 6.323, -1.916], [-5.11, 2.71, -1.916], [-2.555, 6.323, -1.916], [-2.555, 2.71, -1.916], [-6.387, 1.807, -1.916], [-6.387, 5.42, -1.916], [-3.832, 1.807, -1.916], [-3.832, 5.42, -1.916], [-1.278, 1.807, -1.916], [-1.278, 5.42, -1.916], [-6.387, 0.903, -0.639], [-6.387, 4.517, -0.639], [-3.832, 0.903, -0.639], [-3.832, 4.517, -0.639], [-1.278, 0.903, -0.639], [-1.278, 4.517, -0.639], [-5.11, 3.613, -0.639], [-5.11, 7.227, -0.639], [-2.555, 3.613, -0.639], [-2.555, 7.227, -0.639], [0.0, 3.613, -0.639], [0.0, 7.227, -0.639], [-5.11, 2.71, 0.639], [-5.11, 6.323, 0.639], [-2.555, 2.71, 0.639], [-2.555, 6.323, 0.639], [-7.665, 2.71, 0.639], [-7.665, 6.323, 0.639], [-3.832, 5.42, 0.639], [-3.832, 1.807, 0.639], [-1.278, 5.42, 0.639], [-1.278, 1.807, 0.639], [-6.387, 5.42, 0.639], [-6.387, 1.807, 0.639], [-3.832, 4.517, 1.916], [-3.832, 0.903, 1.916], [-1.278, 4.517, 1.916], [-1.278, 0.903, 1.916], [-6.387, 4.517, 1.916], [-6.387, 0.903, 1.916], [-2.555, 0.0, 1.916], [-2.555, 3.613, 1.916], [0.0, 0.0, 1.916], [0.0, 3.613, 1.916], [-5.11, 0.0, 1.916], [-5.11, 3.613, 1.916], [-2.555, 6.323, 3.194], [-2.555, 2.71, 3.194], [0.0, 6.323, 3.194], [0.0, 2.71, 3.194], [-5.11, 6.323, 3.194], [-5.11, 2.71, 3.194], [-1.278, 1.807, 3.194], [-1.278, 5.42, 3.194], [-6.387, 1.807, 3.194], [-6.387, 5.42, 3.194], [-3.832, 1.807, 3.194], [-3.832, 5.42, 3.194], [-2.555, 3.616, 4.45], [-5.112, 3.611, 4.45], [-7.67, -0.003, 4.452], [-5.11, 0.001, 4.45], [-1.281, 0.898, 4.464], [0.001, 3.614, 4.453], [-2.555, -0.006, 4.461], [-3.831, 0.898, 4.466], [-1.276, 4.516, 4.468], [-6.387, 4.516, 4.465], [-3.839, 4.515, 4.468], [-6.393, 0.9, 4.471], [-2.56, 2.702, 5.736], [-6.396, 5.418, 5.718], [-5.112, 6.309, 5.738], [-3.826, 5.416, 5.728], [-7.671, 6.312, 5.742], [-5.11, 2.693, 5.738], [-6.391, 1.802, 5.727], [-7.668, 2.696, 5.74], [-1.283, 1.795, 5.727], [-3.828, 1.794, 5.727], [-1.287, 5.419, 5.73], [-2.56, 6.316, 5.759], [-5.107, -0.012, 6.976], [-2.557, 3.602, 6.975], [-5.111, 3.61, 6.972], [-0.013, -0.002, 6.978], [-7.666, 3.602, 6.987], [-6.392, 4.509, 7.003], [-3.834, 4.504, 7.019], [-1.286, 0.883, 7.012], [-6.389, 0.886, 7.023], [-3.841, 0.884, 7.016], [-2.561, -0.018, 7.03], [-1.277, 4.503, 7.022], [-6.403, 5.409, 8.274], [-2.555, 2.647, 8.286], [-6.384, 1.806, 8.284], [-3.814, 5.415, 8.301], [-5.107, 6.258, 8.306], [-1.28, 1.768, 8.301], [-3.842, 1.778, 8.298], [-1.292, 5.426, 8.298], [-5.117, 2.675, 8.309], [-7.663, 2.656, 8.317], [-0.014, 6.297, 8.332], [-2.559, 6.285, 8.361], [-2.553, 3.725, 9.281], [-5.107, 0.115, 9.31], [-5.108, 3.754, 9.338], [-0.031, 0.195, 9.372], [-7.66, 3.689, 9.4], [-6.388, 4.46, 9.552], [-1.276, 0.901, 9.548], [-3.888, 0.88, 9.572], [-3.816, 4.371, 9.578], [-1.28, 4.408, 9.597], [-6.37, 0.798, 9.603], [-2.556, 0.087, 9.66], [-7.25, 5.429, 11.546], [-2.435, 6.591, 11.685], [-5.053, 1.021, 11.742], [-2.304, 3.628, 11.9], [-7.266, 2.77, 12.176], [-4.499, 5.503, 12.164], [-2.713, 1.254, 13.29], [-5.947, 6.207, 13.97], [-0.236, 4.195, 14.015], [-5.122, 3.545, 14.146], [0.004, 1.226, 14.379], [-2.676, 5.895, 14.427], [-4.658, 0.809, 14.668], [-2.239, 3.137, 14.754], [-0.392, 6.264, 16.007], [-3.652, 3.93, 16.575], [-5.56, 2.065, 16.568], [-2.776, 1.272, 16.788], [-5.312, 6.277, 16.876], [-0.337, 3.675, 16.876], [-2.367, 5.771, 17.299], [-7.543, 0.955, 17.289], [-5.7, 4.06, 18.499], [-1.349, 1.693, 19.136], [-3.274, 7.055, 19.164], [-0.41, 6.304, 19.322], [-3.034, 4.002, 19.418], [-5.696, 1.45, 19.456], [-0.028, 3.552, 19.723], [-5.266, 5.941, 19.899], [-3.566, 1.888, 21.208]]}, "structure_relaxed_in_r2scan": {"lattice_angstrom": [[0.0, 7.227, 0.0], [-7.665, 0.0, 0.0], [-0.913, 0.192, 34.558]], "species": ["Si", "Lu", "Lu", "Lu", "Si", "Si", "Si", "Si", "Lu", "Lu", "Si", "Lu", "N", "N", "N", "N", "N", "B", "N", "B", "B", "B", "B", "N", "B", "N", "B", "N", "B", "N", "N", "B", "B", "N", "B", "B", "N", "N", "B", "B", "N", "N", "N", "N", "B", "B", "B", "B", "B", "N", "N", "N", "B", "N", "N", "B", "N", "B", "B", "N", "N", "N", "N", "N", "N", "B", "B", "B", "B", "B", "B", "N", "N", "N", "N", "N", "N", "B", "B", "B", "B", "B", "B", "N", "N", "N", "N", "N", "N", "B", "B", "B", "B", "B", "B", "N", "N", "N", "N", "N", "N", "B", "B", "B", "B", "B", "B", "N", "N", "N", "N", "N", "N", "B", "B", "B", "B", "B", "B", "N", "N", "N", "N", "N", "N", "B", "B", "B", "B", "B", "B", "B", "B", "B", "B", "N", "B", "B", "N", "N", "N", "N", "N", "N", "B", "N", "B", "N", "N", "B", "N", "B", "B", "B", "N", "B", "B", "B", "B", "B", "N", "N", "N", "N", "N", "B", "N", "B", "N", "B", "B", "N", "B", "B", "B", "N", "N", "N", "N", "B", "B", "B", "B", "B", "N", "N", "N", "N", "N", "N", "B", "Lu", "Si", "Lu", "Lu", "Si", "Si", "Si", "Si", "Si", "Lu", "Lu", "Lu", "Si", "Si", "Si", "Si", "Si", "Lu", "Lu", "Lu", "Si", "Si", "Si", "Si", "Si", "Lu", "Lu", "Lu", "Si", "Si", "Si"], "cartesian_positions_angstrom": [[-0.072, 4.574, -13.059], [-4.806, 3.928, -12.699], [-7.331, 1.818, -12.618], [-2.187, 6.45, -12.68], [-6.326, 6.389, -12.229], [-2.104, 3.796, -11.936], [-4.507, 1.038, -12.065], [-0.29, 7.17, -10.637], [-0.014, 4.567, -10.29], [-2.464, 1.633, -10.216], [-6.989, 2.06, -9.782], [-5.152, 6.729, -9.256], [-3.707, 0.95, -8.413], [-6.513, 1.022, -8.365], [-3.845, 4.51, -8.331], [-1.262, 4.467, -8.294], [-6.369, 4.51, -8.287], [-0.037, 0.101, -8.3], [-1.317, 0.884, -8.253], [-7.656, 3.598, -8.178], [-2.555, 3.843, -8.077], [-5.103, 3.8, -8.092], [-2.555, 0.195, -8.028], [-5.109, 2.7, -7.074], [-3.839, 1.798, -7.112], [-7.658, 6.332, -7.064], [-6.391, 1.799, -7.058], [-2.562, 2.734, -7.041], [-1.253, 5.435, -7.057], [-2.555, 6.314, -7.027], [-5.114, 6.273, -6.993], [-1.282, 1.83, -7.017], [-6.377, 5.444, -7.013], [-7.665, 2.699, -6.976], [-3.859, 5.456, -7.001], [-5.11, 7.215, -5.792], [-3.833, 0.908, -5.776], [-6.381, 0.901, -5.769], [0.006, 0.011, -5.762], [-5.11, 3.621, -5.727], [-6.395, 4.509, -5.729], [-1.273, 4.529, -5.74], [-1.281, 0.911, -5.735], [-3.829, 4.515, -5.731], [-7.665, 3.615, -5.721], [-2.554, 3.634, -5.721], [-2.558, 0.016, -5.72], [-3.835, 1.802, -4.485], [-6.388, 1.801, -4.479], [-5.11, 2.704, -4.478], [-7.662, 6.329, -4.478], [-5.106, 6.328, -4.466], [-6.382, 5.426, -4.467], [-2.555, 2.71, -4.473], [-2.556, 6.326, -4.467], [-3.838, 5.426, -4.462], [-0.004, 2.706, -4.459], [-1.272, 5.427, -4.471], [-1.277, 1.806, -4.462], [-1.278, 4.517, -3.194], [-1.278, 0.903, -3.194], [-6.387, 4.517, -3.194], [-6.387, 0.903, -3.194], [-3.832, 4.517, -3.194], [-3.832, 0.903, -3.194], [0.0, 0.0, -3.194], [0.0, 3.613, -3.194], [-5.11, 0.0, -3.194], [-5.11, 3.613, -3.194], [-2.555, 0.0, -3.194], [-2.555, 3.613, -3.194], [0.0, 6.323, -1.916], [0.0, 2.71, -1.916], [-5.11, 6.323, -1.916], [-5.11, 2.71, -1.916], [-2.555, 6.323, -1.916], [-2.555, 2.71, -1.916], [-6.387, 1.807, -1.916], [-6.387, 5.42, -1.916], [-3.832, 1.807, -1.916], [-3.832, 5.42, -1.916], [-1.278, 1.807, -1.916], [-1.278, 5.42, -1.916], [-6.387, 0.903, -0.639], [-6.387, 4.517, -0.639], [-3.832, 0.903, -0.639], [-3.832, 4.517, -0.639], [-1.278, 0.903, -0.639], [-1.278, 4.517, -0.639], [-5.11, 3.613, -0.639], [-5.11, 7.227, -0.639], [-2.555, 3.613, -0.639], [-2.555, 7.227, -0.639], [0.0, 3.613, -0.639], [0.0, 7.227, -0.639], [-5.11, 2.71, 0.639], [-5.11, 6.323, 0.639], [-2.555, 2.71, 0.639], [-2.555, 6.323, 0.639], [-7.665, 2.71, 0.639], [-7.665, 6.323, 0.639], [-3.832, 5.42, 0.639], [-3.832, 1.807, 0.639], [-1.278, 5.42, 0.639], [-1.278, 1.807, 0.639], [-6.387, 5.42, 0.639], [-6.387, 1.807, 0.639], [-3.832, 4.517, 1.916], [-3.832, 0.903, 1.916], [-1.278, 4.517, 1.916], [-1.278, 0.903, 1.916], [-6.387, 4.517, 1.916], [-6.387, 0.903, 1.916], [-2.555, 0.0, 1.916], [-2.555, 3.613, 1.916], [0.0, 0.0, 1.916], [0.0, 3.613, 1.916], [-5.11, 0.0, 1.916], [-5.11, 3.613, 1.916], [-2.555, 6.323, 3.194], [-2.555, 2.71, 3.194], [0.0, 6.323, 3.194], [0.0, 2.71, 3.194], [-5.11, 6.323, 3.194], [-5.11, 2.71, 3.194], [-1.278, 1.807, 3.194], [-1.278, 5.42, 3.194], [-6.387, 1.807, 3.194], [-6.387, 5.42, 3.194], [-3.832, 1.807, 3.194], [-3.832, 5.42, 3.194], [-2.555, 3.617, 4.46], [-5.111, 3.616, 4.465], [-7.667, 0.001, 4.468], [-5.114, 0.004, 4.464], [-1.277, 0.904, 4.469], [0.001, 3.614, 4.471], [-2.555, 0.001, 4.473], [-3.835, 0.904, 4.472], [-1.276, 4.517, 4.473], [-6.388, 4.52, 4.471], [-3.834, 4.519, 4.467], [-6.392, 0.907, 4.475], [-2.555, 2.707, 5.728], [-6.392, 5.426, 5.742], [-5.111, 6.327, 5.737], [-3.832, 5.425, 5.742], [-7.668, 6.326, 5.75], [-5.113, 2.71, 5.748], [-6.392, 1.808, 5.756], [-7.667, 2.71, 5.754], [-1.277, 1.799, 5.749], [-3.833, 1.803, 5.749], [-1.28, 5.423, 5.752], [-2.556, 6.326, 5.756], [-5.11, -0.002, 7.005], [-2.557, 3.616, 6.975], [-5.116, 3.63, 6.998], [-0.012, 0.003, 7.025], [-7.662, 3.614, 7.034], [-6.394, 4.522, 7.007], [-3.829, 4.518, 7.006], [-1.277, 0.9, 7.012], [-6.39, 0.898, 7.039], [-3.842, 0.9, 7.022], [-2.556, 0.002, 7.05], [-1.279, 4.515, 7.03], [-6.4, 5.433, 8.301], [-2.561, 2.686, 8.269], [-6.393, 1.806, 8.343], [-3.81, 5.445, 8.322], [-5.104, 6.298, 8.299], [-1.274, 1.813, 8.318], [-3.848, 1.8, 8.325], [-1.296, 5.438, 8.345], [-5.123, 2.698, 8.321], [-7.65, 2.693, 8.338], [-0.02, 6.313, 8.34], [-2.557, 6.322, 8.352], [-2.559, 3.763, 9.254], [-5.108, 0.101, 9.38], [-5.106, 3.793, 9.35], [-0.054, 0.19, 9.469], [-7.64, 3.662, 9.552], [-6.376, 4.516, 9.533], [-1.282, 0.96, 9.527], [-3.882, 0.908, 9.572], [-3.811, 4.423, 9.539], [-1.288, 4.417, 9.604], [-6.37, 0.812, 9.635], [-2.543, 0.15, 9.653], [-7.033, 5.662, 11.436], [-2.252, 6.746, 11.632], [-4.922, 1.127, 11.693], [-2.068, 3.846, 11.846], [-7.118, 2.878, 11.973], [-4.322, 5.611, 12.058], [-2.58, 1.474, 13.247], [-5.761, 6.391, 13.888], [-0.085, 4.395, 13.881], [-4.93, 3.695, 14.013], [0.157, 1.463, 14.331], [-2.611, 6.084, 14.393], [-4.526, 1.009, 14.615], [-2.087, 3.345, 14.679], [-0.284, 6.463, 15.92], [-3.54, 4.123, 16.529], [-5.414, 2.275, 16.507], [-2.586, 1.447, 16.675], [-5.175, 6.508, 16.831], [-0.245, 3.855, 16.858], [-2.235, 5.945, 17.261], [-7.373, 1.116, 17.236], [-5.527, 4.236, 18.361], [-1.143, 1.889, 19.092], [-3.133, 7.215, 19.11], [-0.26, 6.442, 19.302], [-2.882, 4.174, 19.405], [-5.566, 1.635, 19.412], [0.167, 3.723, 19.715], [-5.137, 6.09, 19.893], [-3.438, 2.083, 21.25]]}}], "notes_on_the_results": {"notes": ["the search could add or remove atoms at the chemical potentials given, as if from a reservoir, and the interface energy includes what that gained; had the two crystals been their only source, with pure elements left over, the same cells would give 3.44 J/m², or less if those elements reacted in turn"]}, "run_times": ["structure search with the learned potential PET-MAD, 2 runs (211 to 222 atoms): 1,396 to 1,411 s each on 16 vCPUs (AMD EPYC).", "r²SCAN relaxation in our DFT code, 2 runs (211 to 222 atoms): 653 to 692 s each on 16 vCPUs (AMD EPYC).", "r²SCAN single point in our DFT code, 2 runs (211 to 222 atoms): 395 to 576 s each on 16 vCPUs (AMD EPYC)."]}